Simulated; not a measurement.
{"formula": "Zr3Zn2", "space_group": "C2/m", "property": "Bader charges", "method": {"name": "r²SCAN, with Bader's analysis of an all-electron density by linearised augmented plane waves (LAPW), on the structure that was relaxed by PAW", "program": "The DFT code, after a first analysis in the DFT code", "known_error": "LAPW is used since a first analysis by PAW showed a very flat density between the atoms. There a small change of the density can create, remove or multiply the electrons outside the atoms, and the DFT code warns that even a small error or strain can change an atom's charge by over 1 e. We give no figure for LAPW's own error, and these values are for one functional, one volume and one k-mesh, and for its default basis. A larger basis can still change or remove a faint maximum."}, "notes": ["Sites are numbered by element in the order of the structure's list, and are given only where an element's atoms differ by 0.05 e or more.", "A Bader charge is not an oxidation state: in a salt it's usually smaller, and in an alloy it also counts how the atoms share the space.", "Our own script averages the atoms' charges, and gives any maximum of the density on a bond between two like atoms of a non-metal or metalloid to those atoms.", "Electrons between the atoms, as in an electride, count as an atom's unless the density has a maximum there."], "caution": "The crystal's structure or ground state is in some doubt; see the notes after the results.", "values": {"mean_charges_e": {"Zr": 0.79, "Zn": -1.19}, "charges_of_unlike_sites_e": {"Zr1": 0.53, "Zr2": 0.98, "Zr3": 0.88, "Zn1": -1.23, "Zn2": -1.15}, "mean_basin_volumes_Å3": {"Zr": 18.6, "Zn": 20.9}}, "structure": {"cell": {"a": 14.211, "b": 4.722, "c": 5.865, "beta": 97.23}, "sites": [["Zr", "4i", 0.0201, 0, 0.2564], ["Zr", "4i", 0.2068, 0, 0.6415], ["Zr", "4i", 0.3947, 0, 0.0378], ["Zn", "4i", 0.2068, 0, 0.1349], ["Zn", "4i", 0.4087, 0, 0.5226]], "relaxed_in": "r²SCAN", "starting_structure": "a calculated one from the Alexandria database"}, "ground_state": {"method": "r²SCAN", "program": "dft", "energy_above_hull_meV_per_atom": 54, "magnetic_order": "none"}, "notes_on_the_results": {"notes": ["LAPW finds no maxima of the density that belong to no atom, but a small change of the density could create some.", "A run by PAW on the same build, with a cutoff of 700 eV, has no electrons outside the atoms, and the same charges within 0.01 e.", "The remaining notes are on the crystal's structure and ground state.", "Another structure of this formula, one from Alexandria in space group P4/mmm, lies 40 meV per atom below the crystal."]}, "run_times": {"this_property": ["r²SCAN single point with Bader charges (10 atoms, 540 k-points): 25 s on 16 vCPUs (Intel Xeon).", "r²SCAN all-electron LAPW single point with Bader charges (10 atoms, 540 k-points): 3.8 min on 4 vCPUs (Intel Xeon).", "r²SCAN single point with Bader charges (10 atoms, 540 k-points, 700 eV cutoff): 9.3 min on 4 vCPUs (Intel Xeon).", "Together these used 59 vCPU-minutes."]}}